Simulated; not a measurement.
{"formula": "MgPt3Ga2", "space_group": "P6/mmm", "property": "Bader charges", "method": {"name": "r²SCAN, with Bader's analysis of the density", "program": "our DFT code", "known_error": "In our tests on over 100 crystals, our DFT code's and VASP's mean charges of an element differed by 0.01 e in the median, and by about 0.3 e at most, in perchlorates, where our DFT code's match a calculation with all the electrons."}, "notes": ["A Bader charge is not an oxidation state: in a salt it's usually smaller, and in an alloy it also counts how the atoms share the space.", "Our own script averages the atoms' charges, and gives any maximum of the density on a bond between two like atoms of a non-metal or metalloid to those atoms.", "Electrons between the atoms, as in an electride, count as an atom's unless the density has a maximum there.", "The values leave out spin–orbit coupling."], "values": {"mean_charges_e": {"Mg": 1.6, "Pt": -1.03, "Ga": 0.75}, "mean_basin_volumes_Å3": {"Mg": 7.7, "Pt": 23.9, "Ga": 13.7}}, "structure": {"cell": {"a": 5.521, "c": 4.044}, "sites": [["Mg", "1a", 0, 0, 0], ["Pt", "3f", 0.5, 0, 0], ["Ga", "2d", "1/3", "2/3", 0.5]], "relaxed_in": "r²SCAN", "starting_structure": "a calculated one from the Alexandria database"}, "ground_state": {"method": "r²SCAN", "program": "our DFT code", "energy_above_hull_meV_per_atom": 42, "magnetic_order": "none"}, "run_times": {"this_property": ["Our DFT code, r²SCAN single point with Bader charges (6 atoms, 972 k-points): 13 s on 4 vCPUs (AMD EPYC)."]}}